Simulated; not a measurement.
{"series": "Core levels after a step on several surfaces: Ti(NMe₂)₄ dissociates at its bond to NMe₂", "what_changes": "the surface", "about": "These values are gathered from the members' own records, and the series may have further members that aren't given here. A pair of members is compared in the methods that have both. The methods disagree on it if two put it in opposite orders, each by more than any stated margin, and it's otherwise too close to tell if one is within that margin. Signs are counted likewise. A percentage is null where the mean size is within the margin. Agreement between methods doesn't show that they're right.", "quantities": [{"quantity": "Ti 2p3/2 binding energy from the Fermi level, in eV", "methods_and_checks": ["Plane-wave PAW DFT in VASP 6.6.1, as the difference of total energies with and without a core hole, corrected on a surface for the hole's periodic images. Each functional takes the same structure, which r²SCAN+rVV10 in our DFT code relaxed, mostly from a learned potential's proposal. Each element's binding energies are tied to one measured line, so the functionals' agreement on their size shows little, and it's their changes between members that test them. The runs have a frozen core, and on our test molecules r²SCAN's 2p shifts of Al, Si, P and S were on average 6 to 7% larger than all-electron PySCF's, by up to 0.6 eV, and some metals' were off by as large a share or more. A small shift whose initial- and final-state parts nearly cancel can be off by a larger one. A member with unlike atoms of an element gives the sort that its note names. Unless the quantity names an element, that atom can be of another element from one member to the next, as the one that binds comes first. Outside metals each face has its own zero, its vacuum level, so a change of binding energy between faces includes that of their potentials, and spectra wouldn't show it as it stands. Members can differ in their site and coverage, and their own records have the known errors."], "members": [{"member": "Mo(110), with half a layer of O in threefold hollows (2×1)", "note": "2p3/2 of Ti in C6H18N3Ti, bonded to 3 N, and to 2 O of the surface; its own record has a doubt; its sort is unchecked against measurements. The runs have no spin, and for such a Ti cases with and without spin compare poorly.", "RPBE": 455.26, "PBEsol": 455.18}, {"member": "Ru(0001), with a quarter layer of O in hcp hollows (2×2)", "note": "2p3/2 of Ti in C6H18N3Ti, bonded to 3 N, and to 2 O of the surface; its own record has a doubt; its sort is unchecked against measurements. The runs have no spin, and for such a Ti cases with and without spin compare poorly.", "RPBE": 455.27, "PBEsol": 455.19}, {"member": "W(110), with half a layer of O in threefold hollows (2×1)", "note": "2p3/2 of Ti in C6H18N3Ti, bonded to 3 N, and to 2 O of the surface; its own record has a doubt; its sort is unchecked against measurements. The runs have no spin, and for such a Ti cases with and without spin compare poorly.", "RPBE": 455.22, "PBEsol": 455.16}, {"member": "bare Co(0001)", "note": "2p3/2 of Ti in C6H18N3Ti, bonded to 3 N, and to 2 Co of the surface; its own record has a doubt; its sort is unchecked against measurements. The runs are spin-polarised, and for such a Ti cases with and without spin compare poorly.", "r²SCAN": 454.63, "RPBE": 454.74, "PBEsol": 454.74}, {"member": "bare Cu(100)", "note": "2p3/2 of Ti in C6H18N3Ti, bonded to 3 N, and to 3 Cu of the surface; its own record has a doubt; its sort is unchecked against measurements. The runs have no spin, and for such a Ti cases with and without spin compare poorly.", "PBEsol": 455.01}, {"member": "bare Cu(111)", "note": "2p3/2 of Ti in C6H18N3Ti, bonded to 3 N, and to 3 Cu of the surface; its own record has a doubt; its sort is unchecked against measurements. The runs have no spin, and for such a Ti cases with and without spin compare poorly.", "RPBE": 455.19, "PBEsol": 455.11}, {"member": "bare Ir(111)", "note": "2p3/2 of Ti in C6H18N3Ti, bonded to 3 N, and to 3 Ir of the surface; its own record has a doubt; its sort is unchecked against measurements. The runs have no spin, and for such a Ti cases with and without spin compare poorly.", "RPBE": 454.75, "PBEsol": 454.7}, {"member": "bare Mo(110)", "note": "2p3/2 of Ti in C6H18N3Ti, bonded to 3 N, and to 2 Mo of the surface; its own record has a doubt; its sort is unchecked against measurements. The runs have no spin, and for such a Ti cases with and without spin compare poorly.", "RPBE": 454.39, "PBEsol": 454.36}, {"member": "bare Ni(111)", "note": "2p3/2 of Ti in C6H18N3Ti, bonded to 3 N, and to 2 Ni of the surface; its own record has a doubt; its sort is unchecked against measurements. The runs are spin-polarised, and for such a Ti cases with and without spin compare poorly.", "r²SCAN": 454.74, "RPBE": 454.84, "PBEsol": 454.85}, {"member": "bare Pd(111)", "note": "2p3/2 of Ti in C6H18N3Ti, bonded to 3 N, and to 3 Pd of the surface; its own record has a doubt; its sort is unchecked against measurements. The runs have no spin, and for such a Ti cases with and without spin compare poorly.", "RPBE": 454.96, "PBEsol": 454.91}, {"member": "bare Pt(111)", "note": "2p3/2 of Ti in C6H18N3Ti, bonded to 3 N, and to 3 Pt of the surface; its own record has a doubt; its sort is unchecked against measurements. The runs have no spin, and for such a Ti cases with and without spin compare poorly.", "RPBE": 454.92, "PBEsol": 454.86}, {"member": "bare Ru(0001)", "note": "2p3/2 of Ti in C6H18N3Ti, bonded to 3 N, and to 3 Ru of the surface; its own record has a doubt; its sort is unchecked against measurements. The runs have no spin, and for such a Ti cases with and without spin compare poorly.", "RPBE": 454.54, "PBEsol": 454.49}, {"member": "bare Ta(110)", "note": "2p3/2 of Ti in C6H18N3Ti, bonded to 3 N, and to Ta of the surface; its own record has a doubt; its sort is unchecked against measurements. The runs have no spin, and for such a Ti cases with and without spin compare poorly.", "RPBE": 454.36, "PBEsol": 454.32}, {"member": "bare W(110)", "note": "2p3/2 of Ti in C6H18N3Ti, bonded to 3 N, and to 2 W of the surface; its own record has a doubt; its sort is unchecked against measurements. The runs have no spin, and for such a Ti cases with and without spin compare poorly.", "RPBE": 454.27, "PBEsol": 454.25}]}, {"quantity": "N 1s binding energy from the Fermi level, in eV", "methods_and_checks": ["Plane-wave PAW DFT in VASP 6.6.1, as the difference of total energies with and without a core hole, corrected on a surface for the hole's periodic images. Each functional takes the same structure, which r²SCAN+rVV10 in our DFT code relaxed, mostly from a learned potential's proposal. Each element's binding energies are tied to one measured line, so the functionals' agreement on their size shows little, and it's their changes between members that test them. The runs have a frozen core, and on our test molecules r²SCAN's 2p shifts of Al, Si, P and S were on average 6 to 7% larger than all-electron PySCF's, by up to 0.6 eV, and some metals' were off by as large a share or more. A small shift whose initial- and final-state parts nearly cancel can be off by a larger one. A member with unlike atoms of an element gives the sort that its note names. Unless the quantity names an element, that atom can be of another element from one member to the next, as the one that binds comes first. Outside metals each face has its own zero, its vacuum level, so a change of binding energy between faces includes that of their potentials, and spectra wouldn't show it as it stands. Members can differ in their site and coverage, and their own records have the known errors."], "members": [{"member": "Mo(110), with half a layer of O in threefold hollows (2×1)", "note": "1s of N in C2H6N, bonded to 2 C, and to 2 Mo of the surface; its sort is unchecked against measurements", "r²SCAN": 398.22, "RPBE": 398.3, "PBEsol": 398.47}, {"member": "Ru(0001), with a quarter layer of O in hcp hollows (2×2)", "note": "1s of N in C2H6N, bonded to 2 C, and to 2 Ru of the surface; its own record has a doubt; its sort is unchecked against measurements", "r²SCAN": 398.64, "RPBE": 398.7, "PBEsol": 398.87}, {"member": "W(110), with half a layer of O in threefold hollows (2×1)", "note": "1s of N in C2H6N, bonded to 2 C, and to 2 W of the surface; its sort is unchecked against measurements", "r²SCAN": 398.45, "RPBE": 398.56, "PBEsol": 398.71}, {"member": "bare Co(0001)", "note": "1s of N in C2H6N, bonded to 2 C, and to 2 Co of the surface; its sort is unchecked against measurements", "r²SCAN": 397.97, "RPBE": 398.06, "PBEsol": 398.24}, {"member": "bare Cu(100)", "note": "1s of N in C2H6N, bonded to 2 C, and to 2 Cu of the surface; its sort is unchecked against measurements", "r²SCAN": 397.82, "RPBE": 397.88, "PBEsol": 398.02}, {"member": "bare Cu(111)", "note": "1s of N in C2H6N, bonded to 2 C, and to 2 Cu of the surface; its sort is unchecked against measurements", "r²SCAN": 397.73, "RPBE": 397.8, "PBEsol": 397.95}, {"member": "bare Ir(111)", "note": "1s of N in C2H6N, bonded to 2 C, and to 2 Ir of the surface; its sort is unchecked against measurements", "r²SCAN": 398.65, "RPBE": 398.72, "PBEsol": 398.91}, {"member": "bare Mo(110)", "note": "1s of N in C2H6N, bonded to 2 C, and to 2 Mo of the surface; its sort is unchecked against measurements", "r²SCAN": 398.49, "RPBE": 398.53, "PBEsol": 398.68}, {"member": "bare Ni(111)", "note": "1s of N in C2H6N, bonded to 2 C, and to 2 Ni of the surface; its sort is unchecked against measurements", "r²SCAN": 398.09, "RPBE": 398.16, "PBEsol": 398.33}, {"member": "bare Pd(111)", "note": "1s of N in C2H6N, bonded to 2 C, and to 2 Pd of the surface; its sort is unchecked against measurements", "r²SCAN": 397.85, "RPBE": 397.92, "PBEsol": 398.12}, {"member": "bare Pt(111)", "note": "1s of N in C2H6N, bonded to 2 C, and to 2 Pt of the surface; its own record has a doubt; its sort is unchecked against measurements", "r²SCAN": 398.47, "RPBE": 398.54, "PBEsol": 398.73}, {"member": "bare Ru(0001)", "note": "1s of N in C2H6N, bonded to 2 C, and to 2 Ru of the surface; its sort is unchecked against measurements", "r²SCAN": 398.42, "RPBE": 398.48, "PBEsol": 398.66}, {"member": "bare Ta(110)", "note": "1s of N in C2H6N, bonded to 2 C, and to 2 Ta of the surface; its sort is unchecked against measurements", "r²SCAN": 398.58, "RPBE": 398.59, "PBEsol": 398.74}, {"member": "bare W(110)", "note": "1s of N in C2H6N, bonded to 2 C, and to 2 W of the surface; its sort is unchecked against measurements", "r²SCAN": 398.61, "RPBE": 398.68, "PBEsol": 398.83}], "agreement": {"margin": 0.1, "all methods": {"on_each_member's_sign": {"agree": 14, "disagree": 0}, "on_each_pair's_order": {"agree": 71, "disagree": 0, "too_close_to_tell": 20}}, "RPBE against r²SCAN": {"on_each_member's_sign": {"agree": 14, "disagree": 0}, "on_each_pair's_order": {"agree": 73, "disagree": 0, "too_close_to_tell": 18}, "mean_difference": 0.0664, "mean_absolute_difference_as_percent_of_the_mean_size": 0.0, "mean_absolute_difference_in_changes_between_members_as_percent_of_their_mean_size": 6.2}, "PBEsol against r²SCAN": {"on_each_member's_sign": {"agree": 14, "disagree": 0}, "on_each_pair's_order": {"agree": 71, "disagree": 0, "too_close_to_tell": 20}, "mean_difference": 0.234, "mean_absolute_difference_as_percent_of_the_mean_size": 0.1, "mean_absolute_difference_in_changes_between_members_as_percent_of_their_mean_size": 9.7}}}, {"quantity": "C 1s binding energy from the Fermi level, in eV", "methods_and_checks": ["Plane-wave PAW DFT in VASP 6.6.1, as the difference of total energies with and without a core hole, corrected on a surface for the hole's periodic images. Each functional takes the same structure, which r²SCAN+rVV10 in our DFT code relaxed, mostly from a learned potential's proposal. Each element's binding energies are tied to one measured line, so the functionals' agreement on their size shows little, and it's their changes between members that test them. The runs have a frozen core, and on our test molecules r²SCAN's 2p shifts of Al, Si, P and S were on average 6 to 7% larger than all-electron PySCF's, by up to 0.6 eV, and some metals' were off by as large a share or more. A small shift whose initial- and final-state parts nearly cancel can be off by a larger one. A member with unlike atoms of an element gives the sort that its note names. Unless the quantity names an element, that atom can be of another element from one member to the next, as the one that binds comes first. Outside metals each face has its own zero, its vacuum level, so a change of binding energy between faces includes that of their potentials, and spectra wouldn't show it as it stands. Members can differ in their site and coverage, and their own records have the known errors."], "members": [{"member": "Mo(110), with half a layer of O in threefold hollows (2×1)", "note": "1s of C in C2H6N, bonded to 3 H and N; its sort is unchecked against measurements", "r²SCAN": 285.24, "RPBE": 285.23, "PBEsol": 285.18}, {"member": "Ru(0001), with a quarter layer of O in hcp hollows (2×2)", "note": "1s of C in C2H6N, bonded to 3 H and N; the mean of 1 at 285.29 and 1 at 285.51 in r²SCAN; its own record has a doubt; its sort is unchecked against measurements", "r²SCAN": 285.4, "RPBE": 285.37, "PBEsol": 285.33}, {"member": "W(110), with half a layer of O in threefold hollows (2×1)", "note": "1s of C in C2H6N, bonded to 3 H and N; its sort is unchecked against measurements", "r²SCAN": 285.24, "RPBE": 285.28, "PBEsol": 285.23}, {"member": "bare Co(0001)", "note": "1s of C in C2H6N, bonded to 3 H and N; its sort is unchecked against measurements", "r²SCAN": 285.09, "RPBE": 285.07, "PBEsol": 285.04}, {"member": "bare Cu(100)", "note": "1s of C in C2H6N, bonded to 3 H and N; its sort is unchecked against measurements", "r²SCAN": 285.24, "RPBE": 285.23, "PBEsol": 285.16}, {"member": "bare Cu(111)", "note": "1s of C in C2H6N, bonded to 3 H and N; its sort is unchecked against measurements", "r²SCAN": 285.14, "RPBE": 285.14, "PBEsol": 285.09}, {"member": "bare Ir(111)", "note": "1s of C in C2H6N, bonded to 3 H and N; its sort is unchecked against measurements", "r²SCAN": 285.06, "RPBE": 285.06, "PBEsol": 285.04}, {"member": "bare Mo(110)", "note": "1s of C in C2H6N, bonded to 3 H and N; its sort is unchecked against measurements", "r²SCAN": 285.49, "RPBE": 285.43, "PBEsol": 285.39}, {"member": "bare Ni(111)", "note": "1s of C in C2H6N, bonded to 3 H and N; its sort is unchecked against measurements", "r²SCAN": 285.06, "RPBE": 285.01, "PBEsol": 284.97}, {"member": "bare Pd(111)", "note": "1s of C in C2H6N, bonded to 3 H and N; its sort is unchecked against measurements", "r²SCAN": 285.0, "RPBE": 284.97, "PBEsol": 284.94}, {"member": "bare Pt(111)", "note": "1s of C in C2H6N, bonded to 3 H and N; its own record has a doubt; its sort is unchecked against measurements", "r²SCAN": 285.0, "RPBE": 285.0, "PBEsol": 284.97}, {"member": "bare Ru(0001)", "note": "1s of C in C2H6N, bonded to 3 H and N; its sort is unchecked against measurements", "r²SCAN": 285.25, "RPBE": 285.21, "PBEsol": 285.17}, {"member": "bare Ta(110)", "note": "1s of C in C2H6N, bonded to 3 H and N; its sort is unchecked against measurements", "r²SCAN": 285.48, "RPBE": 285.43, "PBEsol": 285.39}, {"member": "bare W(110)", "note": "1s of C in C2H6N, bonded to 3 H and N; its sort is unchecked against measurements", "r²SCAN": 285.33, "RPBE": 285.3, "PBEsol": 285.28}], "agreement": {"margin": 0.1, "all methods": {"on_each_member's_sign": {"agree": 14, "disagree": 0}, "on_each_pair's_order": {"agree": 59, "disagree": 0, "too_close_to_tell": 32}}, "RPBE against r²SCAN": {"on_each_member's_sign": {"agree": 14, "disagree": 0}, "on_each_pair's_order": {"agree": 59, "disagree": 0, "too_close_to_tell": 32}, "mean_difference": -0.0207, "mean_absolute_difference_as_percent_of_the_mean_size": 0.0, "mean_absolute_difference_in_changes_between_members_as_percent_of_their_mean_size": 15.5}, "PBEsol against r²SCAN": {"on_each_member's_sign": {"agree": 14, "disagree": 0}, "on_each_pair's_order": {"agree": 59, "disagree": 0, "too_close_to_tell": 32}, "mean_difference": -0.06, "mean_absolute_difference_as_percent_of_the_mean_size": 0.0, "mean_absolute_difference_in_changes_between_members_as_percent_of_their_mean_size": 16.4}}}, {"quantity": "shift from the substrate's own line, of a surface atom that the species has changed, in eV", "methods_and_checks": ["Plane-wave PAW DFT in VASP 6.6.1, as the difference of total energies with and without a core hole, corrected on a surface for the hole's periodic images. Each functional takes the same structure, which r²SCAN+rVV10 in our DFT code relaxed, mostly from a learned potential's proposal. Each element's binding energies are tied to one measured line, so the functionals' agreement on their size shows little, and it's their changes between members that test them. The runs have a frozen core, and on our test molecules r²SCAN's 2p shifts of Al, Si, P and S were on average 6 to 7% larger than all-electron PySCF's, by up to 0.6 eV, and some metals' were off by as large a share or more. A small shift whose initial- and final-state parts nearly cancel can be off by a larger one. A member with unlike atoms of an element gives the sort that its note names. Unless the quantity names an element, that atom can be of another element from one member to the next, as the one that binds comes first. Outside metals each face has its own zero, its vacuum level, so a change of binding energy between faces includes that of their potentials, and spectra wouldn't show it as it stands. Members can differ in their site and coverage, and their own records have the known errors."], "members": [{"member": "Mo(110), with half a layer of O in threefold hollows (2×1)", "note": "3d5/2 of surface Mo bonded to O and 10 Mo, and to N of the species; its sort is unchecked against measurements", "r²SCAN": 0.13, "RPBE": 0.09, "PBEsol": 0.1}, {"member": "Ru(0001), with a quarter layer of O in hcp hollows (2×2)", "note": "3d5/2 of surface Ru bonded to 9 Ru, and to N of the species; its own record has a doubt; its sort is unchecked against measurements", "r²SCAN": 0.01, "RPBE": 0.0, "PBEsol": 0.01}, {"member": "W(110), with half a layer of O in threefold hollows (2×1)", "note": "4f7/2 of surface W bonded to O and 10 W, and to N of the species; its sort is unchecked against measurements", "r²SCAN": 0.14, "RPBE": 0.13, "PBEsol": 0.14}, {"member": "bare AlN(10-10)", "note": "2p3/2 of surface Al bonded to 3 N, and to N of the species; its sort is unchecked against measurements", "r²SCAN": 0.36, "HSE06": 0.39, "PBEsol": 0.31}, {"member": "bare Co(0001)", "note": "2p3/2 of surface Co bonded to 9 Co, and to N of the species; its own record has a doubt; its sort is unchecked against measurements", "r²SCAN": -0.05, "RPBE": -0.09, "PBEsol": -0.09}, {"member": "bare Cu(100)", "note": "2p3/2 of surface Cu bonded to 8 Cu, and to N of the species; its sort is unchecked against measurements", "r²SCAN": -0.43, "RPBE": -0.42, "PBEsol": -0.42}, {"member": "bare Cu(111)", "note": "2p3/2 of surface Cu bonded to 9 Cu, and to N of the species; its sort is unchecked against measurements", "r²SCAN": -0.36, "RPBE": -0.34, "PBEsol": -0.34}, {"member": "bare GaAs(110)", "note": "2p3/2 of surface Ga bonded to 3 As, and to N of the species; its sort is unchecked against measurements", "r²SCAN": -0.22, "HSE06": -0.2, "PBEsol": -0.22}, {"member": "bare Ge(100), with buckled dimers (p(2×2))", "note": "3d5/2 of surface Ge bonded to 3 Ge, and to N of the species; its sort is unchecked against measurements", "r²SCAN": 0.08, "HSE06": 0.1, "PBEsol": 0.05}, {"member": "bare InP(110)", "note": "3d5/2 of surface In bonded to 3 P, and to N of the species; the mean of 1 at -0.29 and 1 at -0.03 in r²SCAN; its sort is unchecked against measurements", "r²SCAN": -0.16, "HSE06": -0.14, "PBEsol": -0.16}, {"member": "bare Ir(111)", "note": "4f7/2 of surface Ir bonded to 9 Ir, and to N of the species; its sort is unchecked against measurements", "r²SCAN": -0.28, "RPBE": -0.28, "PBEsol": -0.26}, {"member": "bare Mo(110)", "note": "3d5/2 of surface Mo bonded to 10 Mo, and to N of the species; its sort is unchecked against measurements", "r²SCAN": -0.14, "RPBE": -0.16, "PBEsol": -0.15}, {"member": "bare Ni(111)", "note": "2p3/2 of surface Ni bonded to 9 Ni, and to N of the species; its own record has a doubt; its sort is unchecked against measurements", "r²SCAN": 0.08, "RPBE": 0.06, "PBEsol": 0.05}, {"member": "bare Pd(111)", "note": "3d5/2 of surface Pd bonded to 9 Pd, and to N of the species; its sort is unchecked against measurements", "r²SCAN": 0.17, "RPBE": 0.13, "PBEsol": 0.15}, {"member": "bare Pt(111)", "note": "4f7/2 of surface Pt bonded to 9 Pt, and to N of the species; its own record has a doubt; its sort is unchecked against measurements", "r²SCAN": 0.15, "RPBE": 0.1, "PBEsol": 0.1}, {"member": "bare Ru(0001)", "note": "3d5/2 of surface Ru bonded to 9 Ru, and to N of the species; its sort is unchecked against measurements", "r²SCAN": -0.24, "RPBE": -0.23, "PBEsol": -0.2}, {"member": "bare Si(100), with buckled dimers (p(2×2))", "note": "2p3/2 of surface Si bonded to 3 Si, and to N of the species; its sort is unchecked against measurements", "r²SCAN": 0.5, "HSE06": 0.51, "PBEsol": 0.42}, {"member": "bare Ta(110)", "note": "4f7/2 of surface Ta bonded to 10 Ta, and to N of the species; its sort is unchecked against measurements", "r²SCAN": 0.59, "RPBE": 0.55, "PBEsol": 0.55}, {"member": "bare W(110)", "note": "4f7/2 of surface W bonded to 10 W, and to N of the species; its sort is unchecked against measurements", "r²SCAN": -0.13, "RPBE": -0.13, "PBEsol": -0.12}], "agreement": {"margin": 0.1, "all methods": {"on_each_member's_sign": {"agree": 13, "disagree": 0, "too_close_to_tell": 6}, "on_each_pair's_order": {"agree": 132, "disagree": 0, "too_close_to_tell": 39}}, "PBEsol against r²SCAN": {"on_each_member's_sign": {"agree": 13, "disagree": 0, "too_close_to_tell": 6}, "on_each_pair's_order": {"agree": 132, "disagree": 0, "too_close_to_tell": 39}, "mean_difference": -0.0147, "mean_absolute_difference_as_percent_of_the_mean_size": 11.4, "mean_absolute_difference_in_changes_between_members_as_percent_of_their_mean_size": 10.8}, "RPBE against r²SCAN": {"on_each_member's_sign": {"agree": 9, "disagree": 0, "too_close_to_tell": 5}, "on_each_pair's_order": {"agree": 69, "disagree": 0, "too_close_to_tell": 22}, "mean_difference": -0.0164, "mean_absolute_difference_as_percent_of_the_mean_size": 10.7, "mean_absolute_difference_in_changes_between_members_as_percent_of_their_mean_size": 8.8}, "HSE06 against r²SCAN": {"on_each_member's_sign": {"agree": 4, "disagree": 0, "too_close_to_tell": 1}, "on_each_pair's_order": {"agree": 9, "disagree": 0, "too_close_to_tell": 1}, "mean_difference": 0.02, "mean_absolute_difference_as_percent_of_the_mean_size": 7.6, "mean_absolute_difference_in_changes_between_members_as_percent_of_their_mean_size": 2.0}}}, {"quantity": "Ti 2p3/2 binding energy from the clean face's vacuum level, in eV", "methods_and_checks": ["Plane-wave PAW DFT in VASP 6.6.1, as the difference of total energies with and without a core hole, corrected on a surface for the hole's periodic images. Each functional takes the same structure, which r²SCAN+rVV10 in our DFT code relaxed, mostly from a learned potential's proposal. Each element's binding energies are tied to one measured line, so the functionals' agreement on their size shows little, and it's their changes between members that test them. The runs have a frozen core, and on our test molecules r²SCAN's 2p shifts of Al, Si, P and S were on average 6 to 7% larger than all-electron PySCF's, by up to 0.6 eV, and some metals' were off by as large a share or more. A small shift whose initial- and final-state parts nearly cancel can be off by a larger one. A member with unlike atoms of an element gives the sort that its note names. Unless the quantity names an element, that atom can be of another element from one member to the next, as the one that binds comes first. Outside metals each face has its own zero, its vacuum level, so a change of binding energy between faces includes that of their potentials, and spectra wouldn't show it as it stands. Members can differ in their site and coverage, and their own records have the known errors."], "members": [{"member": "bare AlN(10-10)", "note": "2p3/2 of Ti in C6H18N3Ti, bonded to 3 N, and to 2 N of the surface; its own record has a doubt; its sort is unchecked against measurements. Its energy was slow to settle, probably as electrons drifted into a level that the hole pulls down, so every functional's value may include some or all of that transfer.", "HSE06": 461.45, "PBEsol": 461.1}, {"member": "bare GaAs(110)", "note": "2p3/2 of Ti in C6H18N3Ti, bonded to 3 N, and to As of the surface; its own record has a doubt; its sort is unchecked against measurements. Its energy was slow to settle, probably as electrons drifted into a level that the hole pulls down, so every functional's value may include some or all of that transfer.", "HSE06": 460.74}, {"member": "bare Ge(100), with buckled dimers (p(2×2))", "note": "2p3/2 of Ti in C6H18N3Ti, bonded to 3 N, and to 2 Ge of the surface; its own record has a doubt; its sort is unchecked against measurements. Its energy was slow to settle, probably as electrons drifted into a level that the hole pulls down, so every functional's value may include some or all of that transfer.", "HSE06": 460.25, "PBEsol": 460.13}, {"member": "bare InP(110)", "note": "2p3/2 of Ti in C6H18N3Ti, bonded to 3 N, and to P of the surface; its own record has a doubt; its sort is unchecked against measurements. Its energy was slow to settle, probably as electrons drifted into a level that the hole pulls down, so every functional's value may include some or all of that transfer.", "r²SCAN": 460.8, "HSE06": 460.8, "PBEsol": 460.52}, {"member": "bare Si(100), with buckled dimers (p(2×2))", "note": "2p3/2 of Ti in C6H18N3Ti, bonded to 3 N, and to Si of the surface; its own record has a doubt; its sort is unchecked against measurements. Its energy was slow to settle, probably as electrons drifted into a level that the hole pulls down, so every functional's value may include some or all of that transfer.", "HSE06": 460.5, "PBEsol": 460.41}]}, {"quantity": "N 1s binding energy from the clean face's vacuum level, in eV", "methods_and_checks": ["Plane-wave PAW DFT in VASP 6.6.1, as the difference of total energies with and without a core hole, corrected on a surface for the hole's periodic images. Each functional takes the same structure, which r²SCAN+rVV10 in our DFT code relaxed, mostly from a learned potential's proposal. Each element's binding energies are tied to one measured line, so the functionals' agreement on their size shows little, and it's their changes between members that test them. The runs have a frozen core, and on our test molecules r²SCAN's 2p shifts of Al, Si, P and S were on average 6 to 7% larger than all-electron PySCF's, by up to 0.6 eV, and some metals' were off by as large a share or more. A small shift whose initial- and final-state parts nearly cancel can be off by a larger one. A member with unlike atoms of an element gives the sort that its note names. Unless the quantity names an element, that atom can be of another element from one member to the next, as the one that binds comes first. Outside metals each face has its own zero, its vacuum level, so a change of binding energy between faces includes that of their potentials, and spectra wouldn't show it as it stands. Members can differ in their site and coverage, and their own records have the known errors."], "members": [{"member": "bare AlN(10-10)", "note": "1s of N in C6H18N3Ti, bonded to 2 C and Ti, and to Al of the surface; its sort is unchecked against measurements", "r²SCAN": 403.48, "HSE06": 403.53, "PBEsol": 403.63}, {"member": "bare GaAs(110)", "note": "1s of N in C6H18N3Ti, bonded to 2 C and Ti, and to Ga of the surface; its sort is unchecked against measurements", "r²SCAN": 403.78, "HSE06": 403.85, "PBEsol": 403.85}, {"member": "bare Ge(100), with buckled dimers (p(2×2))", "note": "1s of N in C6H18N3Ti, bonded to 2 C and Ti, and to Ge of the surface; its sort is unchecked against measurements", "r²SCAN": 403.82, "HSE06": 403.85, "PBEsol": 403.87}, {"member": "bare InP(110)", "note": "1s of N in C6H18N3Ti, bonded to 2 C and Ti, and to In of the surface; its sort is unchecked against measurements", "r²SCAN": 403.46, "HSE06": 403.51, "PBEsol": 403.56}, {"member": "bare Si(100), with buckled dimers (p(2×2))", "note": "1s of N in C6H18N3Ti, bonded to 2 C and Ti, and to Si of the surface; its sort is unchecked against measurements", "r²SCAN": 404.62, "HSE06": 404.67, "PBEsol": 404.64}], "agreement": {"margin": 0.1, "all methods": {"on_each_member's_sign": {"agree": 5, "disagree": 0}, "on_each_pair's_order": {"agree": 8, "disagree": 0, "too_close_to_tell": 2}}, "HSE06 against r²SCAN": {"on_each_member's_sign": {"agree": 5, "disagree": 0}, "on_each_pair's_order": {"agree": 8, "disagree": 0, "too_close_to_tell": 2}, "mean_difference": 0.05, "mean_absolute_difference_as_percent_of_the_mean_size": 0.0, "mean_absolute_difference_in_changes_between_members_as_percent_of_their_mean_size": 3.0}, "PBEsol against r²SCAN": {"on_each_member's_sign": {"agree": 5, "disagree": 0}, "on_each_pair's_order": {"agree": 8, "disagree": 0, "too_close_to_tell": 2}, "mean_difference": 0.078, "mean_absolute_difference_as_percent_of_the_mean_size": 0.0, "mean_absolute_difference_in_changes_between_members_as_percent_of_their_mean_size": 11.7}}}, {"quantity": "C 1s binding energy from the clean face's vacuum level, in eV", "methods_and_checks": ["Plane-wave PAW DFT in VASP 6.6.1, as the difference of total energies with and without a core hole, corrected on a surface for the hole's periodic images. Each functional takes the same structure, which r²SCAN+rVV10 in our DFT code relaxed, mostly from a learned potential's proposal. Each element's binding energies are tied to one measured line, so the functionals' agreement on their size shows little, and it's their changes between members that test them. The runs have a frozen core, and on our test molecules r²SCAN's 2p shifts of Al, Si, P and S were on average 6 to 7% larger than all-electron PySCF's, by up to 0.6 eV, and some metals' were off by as large a share or more. A small shift whose initial- and final-state parts nearly cancel can be off by a larger one. A member with unlike atoms of an element gives the sort that its note names. Unless the quantity names an element, that atom can be of another element from one member to the next, as the one that binds comes first. Outside metals each face has its own zero, its vacuum level, so a change of binding energy between faces includes that of their potentials, and spectra wouldn't show it as it stands. Members can differ in their site and coverage, and their own records have the known errors."], "members": [{"member": "bare AlN(10-10)", "note": "1s of C in C2H6N, bonded to 3 H and N; the mean of 1 at 289.93 and 1 at 290.58 in r²SCAN; its sort is unchecked against measurements", "r²SCAN": 290.26, "HSE06": 290.25, "PBEsol": 290.23}, {"member": "bare GaAs(110)", "note": "1s of C in C6H18N3Ti, bonded to 3 H and N; its sort is unchecked against measurements", "r²SCAN": 290.83, "HSE06": 290.83, "PBEsol": 290.72}, {"member": "bare Ge(100), with buckled dimers (p(2×2))", "note": "1s of C in C6H18N3Ti, bonded to 3 H and N; its sort is unchecked against measurements", "r²SCAN": 290.43, "HSE06": 290.41, "PBEsol": 290.27}, {"member": "bare InP(110)", "note": "1s of C in C6H18N3Ti, bonded to 3 H and N; its sort is unchecked against measurements", "r²SCAN": 290.72, "HSE06": 290.71, "PBEsol": 290.64}, {"member": "bare Si(100), with buckled dimers (p(2×2))", "note": "1s of C in C6H18N3Ti, bonded to 3 H and N; the mean of 5 at 291.06 and 1 at 291.28 in r²SCAN; its sort is unchecked against measurements", "r²SCAN": 291.09, "HSE06": 291.1, "PBEsol": 290.95}], "agreement": {"margin": 0.1, "all methods": {"on_each_member's_sign": {"agree": 5, "disagree": 0}, "on_each_pair's_order": {"agree": 8, "disagree": 0, "too_close_to_tell": 2}}, "HSE06 against r²SCAN": {"on_each_member's_sign": {"agree": 5, "disagree": 0}, "on_each_pair's_order": {"agree": 10, "disagree": 0}, "mean_difference": -0.006, "mean_absolute_difference_as_percent_of_the_mean_size": 0.0, "mean_absolute_difference_in_changes_between_members_as_percent_of_their_mean_size": 3.4}, "PBEsol against r²SCAN": {"on_each_member's_sign": {"agree": 5, "disagree": 0}, "on_each_pair's_order": {"agree": 8, "disagree": 0, "too_close_to_tell": 2}, "mean_difference": -0.104, "mean_absolute_difference_as_percent_of_the_mean_size": 0.0, "mean_absolute_difference_in_changes_between_members_as_percent_of_their_mean_size": 15.5}}}]}